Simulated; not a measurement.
{"formula": "Sr6Ca2Mn3Fe5O24", "space_group": "P2", "property": "Bader charges", "method": {"name": "r²SCAN+U (U = 1.7 eV on Mn and 2.5 eV on Fe), with Bader's analysis of the density", "program": "our DFT code", "known_error": "In our tests on over 100 crystals, our DFT code's and VASP's mean charges of an element differed by 0.01 e in the median, and by about 0.3 e at most, in perchlorates, where our DFT code's match a calculation with all the electrons."}, "notes": ["Sites are numbered by element in the order of the structure's list, and are given only where an element's atoms differ by 0.05 e or more.", "A Bader charge is not an oxidation state: in a salt it's usually smaller, and in an alloy it also counts how the atoms share the space.", "Our own script averages the atoms' charges, and gives any maximum of the density on a bond between two like atoms of a non-metal or metalloid to those atoms.", "Electrons between the atoms, as in an electride, count as an atom's unless the density has a maximum there.", "The remaining notes are on the crystal's structure and ground state.", "r²SCAN+U can choose the wrong magnetic order, or give one to a crystal that really has none."], "caution": "The crystal's structure or ground state is in some doubt; see the notes after the results.", "values": {"mean_charges_e": {"Sr": 1.62, "Ca": 1.64, "Mn": 2.0, "Fe": 1.97, "O": -1.2}, "charges_of_unlike_sites_e": {"O1": -1.21, "O2": -1.23, "O3": -1.21, "O4": -1.18, "O5": -1.21, "O6": -1.23, "O7": -1.2, "O8": -1.17, "O9": -1.21, "O10": -1.21, "O11": -1.21, "O12": -1.22, "O13": -1.19, "O14": -1.18, "O15": -1.19, "O16": -1.21}, "mean_basin_volumes_Å3": {"Sr": 14.7, "Ca": 11.7, "Mn": 6.6, "Fe": 6.6, "O": 11.7}}, "structure": {"cell": {"a": 7.611, "b": 7.659, "c": 7.637, "beta": 90.01}, "sites": [["Sr", "2e", 0.2498, 0, 0.2486], ["Sr", "2e", 0.25, 0.0002, 0.7518], ["Sr", "2e", 0.25, 0.5002, 0.7514], ["Ca", "2e", 0.2494, 0.5004, 0.2457], ["Mn", "1a", 0, 0.2519, 0], ["Mn", "1a", 0, 0.7484, 0], ["Mn", "1c", 0.5, 0.7486, 0], ["Fe", "1b", 0, 0.2517, 0.5], ["Fe", "1b", 0, 0.7481, 0.5], ["Fe", "1c", 0.5, 0.2518, 0], ["Fe", "1d", 0.5, 0.2519, 0.5], ["Fe", "1d", 0.5, 0.7481, 0.5], ["O", "1a", 0, 0.5007, 0], ["O", "1a", 0, 0.9997, 0], ["O", "1b", 0, 0.0013, 0.5], ["O", "1b", 0, 0.499, 0.5], ["O", "1c", 0.5, 0.5015, 0], ["O", "1c", 0.5, 0.9988, 0], ["O", "1d", 0.5, 0.0017, 0.5], ["O", "1d", 0.5, 0.4986, 0.5], ["O", "2e", 0.0255, 0.2573, 0.2486], ["O", "2e", -0.0229, 0.7499, 0.2462], ["O", "2e", 0.2487, 0.2508, -0.0201], ["O", "2e", 0.2495, 0.7432, 0.027], ["O", "2e", 0.2504, 0.7432, 0.4744], ["O", "2e", 0.2526, 0.2501, 0.5218], ["O", "2e", 0.4751, 0.2571, 0.2527], ["O", "2e", 0.522, 0.75, 0.2487]], "relaxed_in": "r²SCAN+U (U = 1.7 eV on Mn and 2.5 eV on Fe)", "starting_structure": "a calculated one from the Materials Project"}, "ground_state": {"method": "r²SCAN+U", "program": "our DFT code", "energy_above_hull_meV_per_atom": 30, "magnetic_order": "ferrimagnetic", "kind_of_order_is_decided_in_this_method": false}, "notes_on_the_results": {"notes": ["The remaining notes are on the crystal's structure and ground state.", "The magnetic order is undecided, since the lowest states are too close to rank with confidence.", "The crystal comes out as a metal with its U, which suits insulators: a U favours moments, and an order of charges or orbitals that would open a gap can be missed."]}, "run_times": {"this_property": ["Our DFT code, r²SCAN+U single point with Bader charges (40 atoms, 200 k-points, spin-polarised): 5.3 min on 16 vCPUs (AMD EPYC)."]}}